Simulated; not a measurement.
{"formula": "NaLuMo2O8", "space_group": "I-4", "property": "spin–orbit splittings at the band edges", "method": {"name": "r²SCAN with spin–orbit coupling", "program": "dft", "known_error": "In our tests on 11 semiconductors with no atom heavier than tellurium, r²SCAN's split-off energies were typically 5% under the measured ones (in Carrier and Wei, arXiv:cond-mat/0403409), while its gaps are usually too narrow, and its spin splittings have had only one test against measurement (Sakano et al., arXiv:1205.3005)."}, "notes": ["The bands, and so the gap, were made self-consistent with spin–orbit coupling, with no atom moved.", "r²SCAN puts lutetium's filled 4f level too high, so it may form the valence top here or mix into it, where a real crystal's doesn't.", "Coordinates of k are in the reciprocal axes of the conventional cell.", "The remaining notes are on the crystal's structure and ground state.", "In a wide-gap oxide of Ti, V, Nb, Ta, Mo or W, the gap in r²SCAN is typically 0 to 15% below the measured edge of absorption, by our tests."], "values": {"r²SCAN_gap_without_the_coupling_eV": 3.44, "r²SCAN_gap_with_the_coupling_eV": 3.43, "valence_top_at": "Γ", "conduction_bottom_at": "near k = (0, 0, 0.33)", "valence_spin_splitting_meV": 0, "valence_spin_splitting_coefficient_α_eV_Å": "under 0.05", "conduction_spin_splitting_meV": 0}, "structure": {"cell": {"a": 5.133, "c": 11.15}, "sites": [["Na", "2a", 0, 0, 0], ["Lu", "2c", 0, 0.5, 0.25], ["Mo", "2b", 0, 0, 0.5], ["Mo", "2d", 0, 0.5, 0.75], ["O", "8g", 0.1477, 0.2454, 0.4102], ["O", "8g", 0.1663, 0.747, 0.8314]], "relaxed_in": "r²SCAN", "starting_structure": "a guess, made by putting other elements into another crystal's structure, and relaxing or resizing it with learned potentials"}, "ground_state": {"method": "r²SCAN", "program": "dft", "energy_above_hull_meV_per_atom": 0, "magnetic_order": "none"}, "notes_on_the_results": {"notes": ["Without the coupling, neither edge is a threefold level that lies clear of the other bands, so no split-off energy is given.", "Spins at the valence edge: the band's two branches lie within 1 meV of each other. Near Γ they have no splitting that is linear in k, or one with a coefficient under 0.05 eV Å. The fit gives about 0.013, which is too small to be resolved here.", "Spins at the conduction edge: the band's two branches lie within 1 meV of each other. The edge lies 0.188 Å⁻¹ from Γ, where time reversal makes them meet, and 1.1 meV lower than the band there. That is more than the splitting, so the edge has been moved by something else, and no linear coefficient describes it."]}, "run_times": {"this_property": ["r²SCAN+SOC single point with band energies (12 atoms, 75 k-points, with a search for the band edges over many further k-points): 27 s on 16 vCPUs (Intel Xeon)."]}}